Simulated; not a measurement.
{"formula": "BaBeUN3", "space_group": "P2_1/m", "property": "orbital make-up of the electronic states", "method": {"name": "r²SCAN, with Löwdin's projections of the states", "program": "our DFT code", "known_error": "In our tests on 61 crystals, our DFT code and VASP agreed within 0.05 eV on a centre and 1 point on a share nine times in ten, but another choice of orbitals often changes a share by 10 to 60% of itself, and typically moves a centre by 0.1 eV, or by 0.3 for an early metal's d and 0.7 for a metal's p."}, "notes": ["Our DFT code projects the states on free atoms' orbitals, made orthogonal by Löwdin's method, and our own script averages over energy, so counts and shares are approximate.", "A shell's centre is the mean energy of the middle 80% of its filled states, over all its element's atoms, and its marks are the means around their 10% and 90% points. Its count includes its share of the bonds, so a formally empty shell has one too.", "What a shell has below the lowest energy that is counted, as in the 2s bands of N, O and F, is left out, so its count can be short.", "Energies are from the valence-band top, and states are counted down to −12 eV, or −17 for Ba 5p. A shell may have gaps between its marks, so its centre is a mean and needn't be a level. Weight in a distant band can pull a mark far out, and the centre too.", "In reality the 5f states of U are much changed by spin–orbit coupling and by correlation, which are left out, so their figures are only a rough guide.", "The shares of the highest filled and the lowest empty state are means over any states that are degenerate with them. Those within 0.3 eV can differ, since a flatter band nearby can outweigh that state.", "The rest of the states lies in shells that aren't named, such as most elements' outer s, or in no orbital, as between the atoms. Most metals' empty p shells aren't projected on, so their neighbours' counts and shares take in part of that weight.", "The empty d shell of Ba is projected on for the shares, and not for the counts.", "The d shells of Ba and U are wide enough to take in part of the neighbours' states, so their weight in the filled states can be too high.", "These states are calculated without spin–orbit coupling, which would split Ba 5p.", "The remaining notes are on the crystal's structure and ground state.", "A partly filled 5f shell has several states in r²SCAN, and a calculation can end in one that is up to 0.1 eV per atom above the lowest, with another gap and another ranking of the magnetic orders. In our tests against measurement, r²SCAN bound U₂N₃ too strongly, by 0.12 to 0.15 eV per atom, though it had UN's formation energy right.", "The ground state's moments on uranium are the spins alone, without the orbital moments that spin–orbit coupling brings. The real moments on uranium, and their order, may be quite different, or they may vanish.", "r²SCAN puts the filled 5f levels of uranium too high and the empty ones too low, so the real gap may be much wider than r²SCAN's.", "With spin–orbit coupling a gap in r²SCAN is usually too narrow, so it needn't be nearer the real one than the gap without.", "r²SCAN can choose the wrong magnetic order, or give one to a crystal that really has none."], "values": {"filled_shells": {"Ba 5p": {"electrons_per_atom": 5.9, "centre_eV": -13.35, "lower_mark_eV": -14.6, "upper_mark_eV": -12.0}, "U 6d": {"electrons_per_atom": 1.8, "centre_eV": -3.71, "lower_mark_eV": -5.3, "upper_mark_eV": -2.2}, "U 5f": {"electrons_per_atom": 2.7, "centre_eV": -1.57, "lower_mark_eV": -3.5, "upper_mark_eV": 0.0}, "N 2p": {"electrons_per_atom": 4.0, "centre_eV": -3.04, "lower_mark_eV": -4.9, "upper_mark_eV": -1.7}}, "shares_within_0.3_eV_of_the_valence_band_top_percent": {"U 5f": 94, "N 2p": 3, "Ba 5d": 2, "the rest": 1}, "shares_within_0.3_eV_of_the_conduction_band_bottom_percent": {"U 5f": 50, "Ba 5d": 31, "U 6d": 8, "N 2p": 3, "the rest": 7}, "shares_of_the_highest_filled_state_percent": {"U 5f": 95, "N 2p": 3, "Ba 5d": 1, "U 6d": 1, "the rest": 1}, "shares_of_the_lowest_empty_state_percent": {"Ba 5d": 47, "U 5f": 30, "U 6d": 11, "N 2p": 2, "the rest": 10}}, "structure": {"cell": {"a": 7.421, "b": 3.488, "c": 7.604, "beta": 107}, "sites": [["Ba", "2e", 0.2455, 0.25, 0.1996], ["Be", "2e", 0.6012, 0.25, 0.0664], ["U", "2e", 0.169, 0.25, 0.6745], ["N", "2e", 0.4659, 0.25, 0.8478], ["N", "2e", 0.8409, 0.25, 0.1371], ["N", "2e", 0.8551, 0.25, 0.5292]], "relaxed_in": "r²SCAN", "starting_structure": "a calculated one from the Alexandria database"}, "ground_state": {"method": "r²SCAN", "program": "our DFT code", "energy_above_hull_meV_per_atom": 14, "magnetic_order": "antiferromagnetic"}, "notes_on_the_results": {"notes": ["The highest energy at which Ba 5p holds most of the states is −12.58 eV, with no empty range between that and the next filled states."]}, "run_times": {"this_property": ["Our DFT code, r²SCAN single point with density of states, 2 runs (24 atoms, 80 k-points, 8×8×8 k-mesh for the density of states, spin-polarised): 2.3 to 4.0 min each on 16 vCPUs (Intel Xeon).", "Of these, the runs added for the analysis of the shells (methods run: r²SCAN) used 65 vCPU-minutes.", "Of these, the runs added for the analysis of the band edges (methods run: r²SCAN) used 37 vCPU-minutes.", "A calculation may also rest on runs that weren't added for it."]}}